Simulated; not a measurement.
{"formula": "Sr6Co(CN2)2N3", "space_group": "P2_12_12", "property": "surface energy and band edges", "of": {"face": "(1 0 0)", "termination": "half a plane of N, with Sr at 0.75 Å, C at 1.00 Å, half a plane of N at 1.63 Å and N at 1.92 Å beneath it as cut"}, "method": {"name": "r²SCAN on a slab", "program": "dft"}, "notes": ["The cut isn't flat, but goes round some atoms.", "The cut breaks 21.3 Sr–N (2.57 to 3.01 Å) and 3.5 Sr–C (2.73 Å) bonds per nm², for the two new faces together.", "The slab is bare and stoichiometric. A learned potential (PET-OMat) chose its cut and starting positions, from which r²SCAN relaxed it.", "The remaining notes are on the crystal's structure and ground state.", "r²SCAN can choose the wrong magnetic order, or give one to a crystal that really has none."], "caution": "Some of these results are doubtful; see the notes after them.", "values": {"surface_energy_J_per_m2": null, "ionisation_energy_eV": null, "electron_affinity_eV": null}, "structure": {"cell": {"a": 9.853, "b": 14.619, "c": 3.856}, "sites": [["Sr", "4c", 0.0723, 0.3897, 0.4384], ["Sr", "4c", 0.0936, 0.8377, 0.9936], ["Sr", "4c", 0.2453, 0.559, 0.9385], ["Co", "2a", 0, 0, 0.5223], ["C", "4c", 0.2294, 0.2213, 0.6864], ["N", "2b", 0, 0.5, 0.9333], ["N", "4c", 0.136, 0.2498, 0.8688], ["N", "4c", 0.1659, 0.947, 0.5259], ["N", "4c", 0.1687, 0.694, 0.4675]], "relaxed_in": "r²SCAN", "starting_structure": "a calculated one from the Materials Project", "slab": {"atoms": 128, "thickness_A": 19.7, "surface_cell": {"a": 7.71, "b": 14.62, "gamma": 90.0}}}, "ground_state": {"method": "r²SCAN", "program": "dft", "energy_above_hull_meV_per_atom": 0, "magnetic_order": "antiferromagnetic"}, "notes_on_the_results": {"notes": ["More than 3.5 Å below the face, neighbouring atoms move 0.5 Å against each other as the slab relaxes, so it may no longer be a piece of this crystal. So its figures are unreliable, and none is given as a value.", "The remaining notes are on the crystal's structure and ground state.", "Without a U, the gap in r²SCAN of a compound with moments on an open d shell can be several times too narrow."], "on_the_method": {"known_error": "None applies, since it gives no value."}}, "run_times": {"this_property": ["The learned potential PET-OMat, first guess at the structure, which DFT may not use (64 atoms): 18 s on 4 vCPUs (AMD EPYC).", "The learned potential PET-OMat, screening and relaxations of candidate slabs, 6 runs: from 13 s (at most 96 atoms) to 28 min (at most 200 atoms, 12 faces) on 16 vCPUs, summing to 45 min.", "r²SCAN single point, 15 runs (spin-polarised): from 55 s (64 atoms, 18 k-points) to 25 min (192 atoms, 6 k-points, cell with vacuum) on 16 vCPUs (AMD EPYC), summing to 1.8 h.", "r²SCAN single point, 4 runs (32 k-points, spin-polarised, cell with vacuum): from 25 min (128 atoms) to 54 min (192 atoms) on 32 vCPUs, summing to 2.8 h.", "r²SCAN relaxation in a fixed cell, 5 runs (spin-polarised, cell with vacuum): from 3.0 min (64 atoms, 6 k-points, 9 steps) to 13 min (128 atoms, 6 k-points, 12 steps) on 16 vCPUs (AMD EPYC), summing to 42 min.", "r²SCAN relaxation in a fixed cell, 3 runs (spin-polarised, cell with vacuum): from 14 min (192 atoms, 6 k-points, 8 steps) to 48 min (192 atoms, 15 k-points, 7 steps) on 32 vCPUs, summing to 78 min.", "r²SCAN single point with band energies, 3 runs (spin-polarised): from 28 s (64 atoms, 8 k-points, bands at 1 k-point) to 50 min (192 atoms, 8 k-points, bands at 17 k-points, cell with vacuum) on 16 vCPUs (AMD EPYC), summing to 59 min.", "HSE06 single point (64 atoms, 4 k-points, spin-polarised): 95 s on 32 vCPUs (AMD EPYC).", "HSE06 single point, 2 runs (128 atoms, spin-polarised, cell with vacuum): 22 min (3 k-points) and 23 min (6 k-points) on 32 vCPUs.", "HSE06 single point (64 atoms, 6 k-points, spin-polarised, cell with vacuum): 9.4 min on 16 vCPUs (AMD EPYC).", "Together these used 225 vCPU-hours.", "These runs were for 4 cuts of its faces together."]}}